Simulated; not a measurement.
{"formula": "Li", "space_group": "Im-3m", "property": "relaxed structure and ground state", "method": {"name": "PBE+D3", "program": "dft", "in_general": "The crystal is relaxed with density functional theory in a plane-wave PAW code, using PBE+D3, with spin. That is PBE, a GGA functional, with the D3(BJ) correction for dispersion forces. DFT starts from a learned potential's guess (PET-MAD or PET-OMat) where that lies near the starting structure, and from the starting structure too where the guess goes far. A few collinear magnetic orders are tried wherever a moment survives, and the relaxation keeps the starting symmetry unless such an order lowers it. All this is at 0 K, for perfectly ordered crystals, without zero-point energy, spin–orbit coupling or a Hubbard U."}, "structure": {"cell": {"a": 3.322}, "sites": [["Li", "2a", 0, 0, 0]], "relaxed_in": "PBE+D3", "starting_structure": "a measured one from the Crystallography Open Database", "before_relaxation": {"space_group": "Im-3m", "cell": {"a": 3.509}, "sites": [["Li", "2a", 0, 0, 0]]}}, "values": {"volume_Å3_per_atom": 18.33, "density_g_per_cm3": 0.63, "formation_energy_eV_per_atom": 0.0, "band_gap_eV": 0.0, "magnetic_order": "none"}, "measured": ["Measured at 293 K: a = 3.509 Å (Covington and Montgomery, The Journal of Chemical Physics, 1957; COD 9012448). The relaxed volume is 15.2% smaller."], "notes_on_the_results": {"notes": ["Relaxed Li: space group Im-3m, 1 atom in the primitive cell, 18.33 Å³ per atom, 0.63 g/cm³", "Neighbours: Li has 14 Li (8 at 2.88 and 6 at 3.32 Å).", "Formation energy: 0.000 eV per atom, from bcc Li (space group Im-3m).", "Magnetism: no moments survive from a start with parallel spins. The first, coarse run had moments, which died in the relaxation.", "Band gap (PBE+D3): none, so it is a metal. The density of states at the Fermi level, averaged over about 0.1 eV, is 0.46 per eV per atom."]}, "run_times": {"this_calculation": ["PBE+D3 single point (1 atom, 8×8×8 k-mesh, spin-polarised): 1 s on 4 vCPUs (AMD EPYC).", "PBE+D3 relaxation, 2 runs (1 atom): 2 s (23×23×23 k-mesh, 4 steps) and 3 s (16×16×16 k-mesh, spin-polarised, 6 steps) on 4 vCPUs (AMD EPYC).", "PBE+D3 single point with band energies (1 atom, 14×14×14 k-mesh, bands at 376 k-points): 1 s on 4 vCPUs (AMD EPYC).", "s-dftd3, D3 dispersion energies at several volumes (1 atom): 1 s on 4 vCPUs (AMD EPYC).", "Together these used 32 vCPU-seconds."]}}